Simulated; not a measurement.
{"formula": "Ca2Au6Sn", "space_group": "P-3m1", "property": "Mössbauer parameters", "of": {"nucleus": "119Sn"}, "method": {"name": "r²SCAN", "program": "dft", "known_error": "In our tests its isomer shifts missed 27 measured ones by 0.12 mm/s on average, and its splittings were typically a quarter off, and too large for tin(II)."}, "notes": ["The parameters are for atoms at rest. Velocities are for the γ ray of 23.87 keV. The splitting has the sign of eQVzz, for the excited level's tabulated quadrupole moment Q of −132 mb (Stone, IAEA, INDC(NDS)-0833, 2021).", "The isomer shift is against CaSnO₃ or SnO₂, from the density at the nucleus by a straight line that is fitted to the measured shifts of 27 sites. How well it ranks similar crystals hasn't been tested.", "Spin–orbit coupling is left out, which can move the gradients at and beside Au and Sn. In our tests it moved some heavy elements' by next to nothing, and Bi's in Bi₂Se₃ by over half."], "values": {"sites": {"Sn": {"isomer_shift_mm_per_s": 1.79, "quadrupole_splitting_mm_per_s": -0.12, "Vzz_1e21_V_per_m2": 1.45, "asymmetry": 0, "Vzz_axis": "along c"}}}, "structure": {"cell": {"a": 6.352, "c": 5.568}, "sites": [["Ca", "2d", "1/3", "2/3", 0.167], ["Au", "6i", 0.1871, 0.8129, 0.676], ["Sn", "1a", 0, 0, 0]], "relaxed_in": "r²SCAN", "starting_structure": "a calculated one from the Alexandria database"}, "ground_state": {"method": "r²SCAN", "program": "dft", "energy_above_hull_meV_per_atom": 6, "magnetic_order": "none"}, "notes_on_the_results": {"notes": ["By Löwdin's projections, Sn's valence shell holds 1.55 s and 3.14 p electrons, of which the p orbital along the axis of Vzz holds 1.01 electrons, and the two across it 1.06 each on average. These counts move charge from anions to cations, so they compare only between sites with like neighbours, and to about 0.03 electron. In our tests an imbalance of under 0.2 electron followed the gradient poorly. In a few test crystals an s electron was worth about +3.6 mm/s of shift, and a p electron −0.4."]}, "run_times": {"this_property": ["r²SCAN single point with electric field gradients, 2 runs (9 atoms): 12 s (1,152 k-points) and 24 s (2,535 k-points) on 16 vCPUs (AMD EPYC).", "r²SCAN single point (9 atoms, 576 k-points): 44 s on 4 vCPUs (AMD EPYC).", "Together these used 13 vCPU-minutes."]}}